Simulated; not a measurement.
{"material": "amorphous Si₇₄N₁₇H₉ at 2.413 g/cm³", "nominal_atomic_percent": {"H": 9.0, "N": 17.0, "Si": 74.0}, "how_its_cells_were_made": "Learned potentials (NEPs) cooled 6 melts of about 108 atoms (starting temperature 2800 to 3400 K) at 6.7 to 110 K/ps, at the stated density. Of several coolings of each, the amorphous one of lowest energy was annealed by the learned potential PET-MAD. The amorphous ones were 6 from NEP89. VASP, in r²SCAN+rVV10 without spin, then relaxed each glass's atoms at 0 K. Springs hindered gas molecules from forming while it was hot. The density is an input. So fast a quench leaves far more dangling bonds than a real film has, and the composition may really crystallise or unmix.", "cell": "Number 2 of 6. One cell's values scatter about the glass's.", "atoms_in_the_cell": {"H": 9, "N": 19, "Si": 80}, "structure": {"method": "A learned potential's quench, last relaxed in r²SCAN+rVV10 by our DFT code.", "cubic_cell_side_angstrom": 12.017, "positions_angstrom": {"H": [[5.97, 0.43, 7.52], [3.61, 1.7, 6.57], [7.2, 6.76, 7.1], [4.6, 0.93, 1.89], [10.95, 6.56, 2.1], [6.37, 2.88, 5.93], [4.29, 8.24, 6.39], [7.5, 1.37, 5.12], [4.75, 2.9, 7.69]], "N": [[8.12, 8.52, 10.06], [8.76, 10.55, 8.16], [10.06, 0.98, 5.67], [6.51, 8.28, 4.22], [6.6, 10.05, 6.5], [8.77, 9.43, 2.76], [0.03, 11.19, 5.09], [4.08, 10.6, 7.52], [9.55, 0.14, 3.07], [6.98, 11.13, 3.92], [4.98, 0.87, 4.47], [2.01, 9.44, 5.99], [6.97, 1.76, 2.62], [11.9, 1.58, 3.78], [9.31, 3.01, 3.78], [2.53, 0.45, 4.48], [6.3, 10.61, 9.36], [4.44, 10.17, 4.77], [9.22, 10.38, 5.36]], "Si": [[5.45, 11.25, 10.77], [0.36, 2.06, 10.69], [9.82, 4.34, 4.87], [4.12, 10.89, 1.8], [2.33, 3.51, 1.87], [10.99, 2.35, 0.74], [0.15, 4.55, 4.45], [5.06, 5.75, 6.56], [9.43, 6.73, 4.76], [6.62, 0.82, 4.07], [2.73, 10.95, 8.59], [3.14, 3.87, 4.24], [11.24, 11.91, 10.08], [11.31, 4.81, 8.14], [6.5, 5.19, 2.87], [4.75, 6.79, 8.66], [8.46, 9.46, 1.04], [1.12, 6.22, 10.17], [11.8, 7.88, 11.27], [5.75, 8.11, 0.13], [0.29, 11.06, 1.25], [10.5, 10.82, 8.13], [1.52, 9.14, 7.68], [3.9, 2.65, 10.14], [11.68, 4.33, 10.35], [0.88, 9.24, 2.53], [3.46, 8.29, 11.86], [7.99, 10.23, 9.68], [2.42, 11.94, 0.55], [0.91, 1.81, 7.02], [8.67, 10.81, 3.77], [8.67, 5.67, 11.88], [2.42, 7.12, 8.42], [5.93, 3.62, 7.15], [8.02, 2.05, 10.64], [0.73, 9.63, 4.81], [7.69, 3.64, 8.74], [3.69, 9.57, 6.16], [5.6, 1.95, 1.5], [3.08, 10.39, 10.81], [11.33, 8.65, 7.63], [11.47, 7.83, 5.4], [2.14, 5.81, 1.63], [6.18, 10.35, 0.73], [5.76, 10.98, 7.72], [8.28, 9.71, 6.71], [10.19, 6.82, 8.4], [2.4, 2.19, 11.9], [7.29, 6.79, 1.37], [4.66, 3.85, 2.44], [8.54, 7.36, 6.82], [3.08, 8.85, 2.03], [9.11, 11.87, 11.16], [2.98, 6.09, 11.52], [3.63, 1.75, 5.08], [0.5, 10.17, 11.14], [1.39, 6.53, 4.84], [3.27, 6.96, 3.39], [5.75, 1.55, 11.15], [0.16, 7.22, 1.53], [6.13, 9.89, 4.81], [3.94, 11.6, 3.94], [6.57, 7.6, 10.03], [7.99, 3.18, 2.62], [0.94, 4.08, 6.61], [10.55, 11.35, 5.91], [10.58, 1.78, 7.12], [0.89, 0.67, 4.9], [5.51, 6.77, 4.4], [6.99, 5.31, 10.3], [10.22, 0.18, 1.39], [10.16, 1.47, 4.03], [8.94, 3.41, 0.4], [4.61, 4.97, 10.26], [9.47, 3.8, 7.2], [2.16, 1.29, 8.96], [8.01, 7.95, 3.3], [2.67, 5.64, 6.59], [9.51, 7.45, 10.52], [0.25, 2.94, 2.74]]}}, "density": {"method": "It's an input.", "g_per_cm3": 2.41}, "pressure": {"method": "The static pressure at that density, in r²SCAN+rVV10 by our DFT code.", "known_error": "It was within 1.5 GPa of VASP's in 19 films. It depends on the quench, and isn't a prediction of a deposited film's stress.", "gpa": 0.0}, "thermal_conductivity": {"method": "Calculated by the harmonic theory of Allen and Feldman, in r²SCAN+rVV10 without spin, by our plane-wave PAW DFT code. That relaxed the cell's atoms again at its volume, to 0.003 eV/Å, and found its force constants by perturbation theory, at 500 eV and the k-point (¼, ¼, ¼). They were interpolated to 4×4×4 wavevectors. The long-ranged forces of the Born charges are left out in this cell, where the filled and empty levels at that k-point, which may be a defect's, lie within 0.5 eV, and the levels there are smeared by 0.05 eV. A mode's diffusivity sums its couplings to the others by the heat flux, and we gave that sum's delta function a Gaussian's standard deviation of 1.2 meV, which is four spacings of the lower half of the modes. The modes have Bose–Einstein statistics, and the structure is frozen at every temperature. Anharmonicity, the long free paths of sound waves, any electrons' heat and a film's interfaces are left out.", "known_error": "It failed its check, and can read far too low. For 17 films of silicon nitride, silicon and carbon at room temperature, it gave a median 0.7 of the measured value, and 0.4 to 1.0 for eight in ten. It told them apart no better than one constant does. Hydrogenated silicon came out at a third of the measured value, and a bulk diamond-like carbon at under a tenth. Three carbon films read 0.8 to 1.5 at room temperature, and 0.4 to 0.9 at 100 K.", "cautions": ["Some of these results are doubtful; see the notes after them."], "at_300_k_w_per_m_k": 0.692, "along_x_y_and_z_at_300_k_w_per_m_k": [0.758, 0.681, 0.636], "by_temperature_w_per_m_k": {"100 K": 0.388, "150 K": 0.526, "200 K": 0.608, "250 K": 0.659, "300 K": 0.692, "400 K": 0.729, "500 K": 0.748, "600 K": 0.759}, "notes_on_the_results": {"cautions": ["In this cell, halving or doubling the Gaussian changes the value at 100 K by 11%."]}}, "run_times": ["r²SCAN+rVV10 relaxation, perturbation theory and Allen–Feldman sums in our DFT code (108 atoms): 755 s on 16 vCPUs (AMD EPYC)."]}